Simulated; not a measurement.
{"formula": "Fe4CoRh", "space_group": "C2/m", "property": "magnetocrystalline anisotropy and orbital moments", "method": {"name": "r²SCAN with spin–orbit coupling, in the projected form, by second variation, summed by tetrahedra, without the spins' canting", "program": "dft", "known_error": "On 20 ferromagnetic metals in our tests, given their measured structures and orders, it had the measured easy direction for 16 and the anisotropy constant within a factor of two for 10, but another order can reverse its sign. r²SCAN has no unique form for spins that can tilt. On 60 random magnets with small cells, in the DFT code but with smearing, older PAW data and coarser k-meshes, the spin–orbit part in its multicollinear form, which we trust less, differed from the projected form's by a median of 21%, and had the other sign for 6."}, "notes": ["The anisotropy is for 0 K, and includes the dipolar energy. We haven't tested the orbital moments against measurements.", "An element's sites are numbered as they come in the structure.", "The remaining notes are on the crystal's structure and ground state.", "r²SCAN puts the magnetic metals Cr, Fe and Co too low in energy beside many of their compounds, so one that has been made can seem unstable, most of all where that element is among its competing phases.", "r²SCAN can give a metal moments that are too large, or that the real one lacks, and can choose the wrong order."], "caution": "Some of these results are doubtful; see the notes after them.", "structure": {"cell": {"a": 9.27, "b": 2.886, "c": 5.766, "beta": 107.99}, "sites": [["Fe", "4i", 0.3317, 0, 0.6748], ["Fe", "4i", 0.3343, 0, 0.1585], ["Co", "2a", 0, 0, 0], ["Rh", "2c", 0, 0, 0.5]], "relaxed_in": "r²SCAN", "starting_structure": "a calculated one from the Alexandria database"}, "values": {"anisotropy_constant_MJ_per_m3": 0.033, "anisotropy_energy_meV_per_magnetic_atom": 0.0031, "easy_axis": "[0.28 0 1]", "hard_axis": "b", "direction_is_clear_of_the_k_point_error": false, "spin_magnetisation_T": 2.3, "orbital_moments_μB": {"spins along [0.28 0 1]": {"Fe1": 0.059, "Fe2": 0.055, "Co": 0.071, "Rh": 0.06}, "spins along [1 0 −0.27]": {"Fe1": 0.057, "Fe2": 0.056, "Co": 0.07, "Rh": 0.056}}}, "ground_state": {"method": "r²SCAN", "program": "dft", "energy_above_hull_meV_per_atom": 18, "magnetic_order": "ferromagnetic"}, "notes_on_the_results": {"notes": ["Spin–orbit coupling is added to the collinear state by second variation. In r²SCAN the spin moments within atomic spheres are Fe1 3.08, Fe2 3.03, Co 1.98, Rh 0.97 μB. The magnetic atoms are taken to be those of Fe1, Fe2 and Co.", "The easiest direction comes out as [0.28 0 1]. Spins along [1 0 −0.27] cost 0.0031 meV per magnetic atom more, and along b, the hardest, 0.0128. The barrier between the first two is K = 0.0333 MJ/m³, to within about 0.0280 from the k-points and how they are summed. K is too near its error, so which direction is easier isn't settled.", "In meV per magnetic atom, the energy along [1 0 −0.27] less that along [0.28 0 1] is made of +0.0011 from spin–orbit coupling in second variation with smearing, +0.0004 from removing the smearing and +0.0015 from the dipolar fields between the atoms (without a sample's shape). Half the change in each element's spin–orbit energy is Fe +0.0087, Co −0.0064, Rh −0.0022. That splits what two elements cause together equally between them, and would add up to the first part if second order were exact.", "Orbital moments are means over a site's atoms, projected on orthogonalised (Löwdin) atomic orbitals, in second variation, and positive where parallel to the atom's spin.", "The anisotropy field 2|K|/M would be 0.0364 T and the hardness 0.09, but no field, magnetic hardness or energy product is given as a value, since K's sign isn't settled.", "The elements' parts nearly cancel, so second variation may be far off a self-consistent result.", "The dipolar part is summed over the spin density of the run without spin–orbit coupling. It leaves out each atom's field on itself, taking an atom to be all the points that lie nearest to it. With touching spheres as the atoms, it would be +0.0014 meV per magnetic atom, in place of +0.0015.", "In its projected form, r²SCAN sees the spin density only along the direction that is being tested, so a tilt of the spins away from that direction has no exchange field. Symmetry lets the spins cant when they lie along some of these directions. The projected form leaves out the energy of that canting, which can exceed the whole anisotropy, and reverse its sign.", "The finest k-mesh has 4,704 points. The directions' energies are summed on it by tetrahedra, which have no smearing but converge more slowly with the k-mesh. The density, the spin and orbital moments and the elements' shares have a Gaussian smearing of 0.1 eV. The PAW data and the cutoff, of 561 eV, are the defaults of the DFT code.", "The remaining notes are on the crystal's structure and ground state.", "The ground state leaves out spin–orbit coupling, which is strong on Rh, and can change or remove the moments, and with them the order and any gap."]}, "run_times": {"this_property": ["r²SCAN single point (6 atoms, 588 k-points, spin-polarised): 31 s on 4 vCPUs (Intel Xeon).", "NumPy and SciPy, dipolar sum over the spin density: 3 s on 4 vCPUs (Intel Xeon).", "r²SCAN single point with force-theorem magnetic anisotropy, continued from the converged state (6 atoms, 588 k-points, 4,704-point k-mesh for the non-self-consistent bands, spin-polarised): 6.9 min on 4 vCPUs (Intel Xeon).", "Together these used 30 vCPU-minutes."]}}